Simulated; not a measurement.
{"series": "Capture at the levels of La_Zr–W_Hf in Hf₀.₅Zr₀.₅O₂ in hafnia's polar orthorhombic form, with Hf and Zr in alternate (001) planes", "what_changes": "the charge", "about": "These values are gathered from the members' own records, and the series may have further members that aren't given here. A pair of members is compared in the methods that have both. The methods disagree on it if two put it in opposite orders, each by more than any stated margin, and it's otherwise too close to tell if one is within that margin. Signs are counted likewise. A percentage is null where the mean size is within the margin. Agreement between methods doesn't show that they're right.", "quantities": [{"quantity": "the level above the valence band, in eV", "methods_and_checks": ["DFT, in supercells of 120 to 224 sites, with the screened hybrid HSE06, r²SCAN with 1/ε∞ of exact exchange (DD-r²SCAN), the middle-range hybrid HISS and plain r²SCAN. Each has its own band edges and its own curves, along the line between the two charges' minima. A small v is a vacancy. HSE06's levels passed their lab check, missing 55 measured ones, mostly in Si, Ge and GaN, by 0.13 eV on average (10% of the gap), while HISS's and r²SCAN's failed it. HSE06's differences within a host missed by 0.14 eV, nearly their own mean size, its only three in oxides were about 0.4 eV too shallow, and no gate oxide or silicon nitride was checked."], "members": [{"member": "(+2/+1)", "note": "Its own record has further notes. It's outside the gap in r²SCAN. The search for starts, in HSE06 or r²SCAN, met a state well under its own lowest La_Zr–W_Hf(+2), at this charge or another, in which the host had rearranged further or another defect had formed. That state wasn't taken as a start.", "HSE06": 0.47, "DD-r²SCAN": 0.83, "HISS": 0.9, "r²SCAN": -0.14}, {"member": "(+1/0)", "HSE06": 3.2, "DD-r²SCAN": 3.47, "HISS": 3.56, "r²SCAN": 2.57}, {"member": "(0/-1)", "HSE06": 3.76, "DD-r²SCAN": 4.01, "HISS": 4.2, "r²SCAN": 3.07}, {"member": "(-1/-2)", "HSE06": 4.87, "DD-r²SCAN": 5.21, "HISS": 5.52, "r²SCAN": 4.13}, {"member": "(-2/-3)", "HSE06": 4.97, "DD-r²SCAN": 5.43, "HISS": 5.83, "r²SCAN": 4.07}], "agreement": {"margin": 0.03, "all methods": {"on_each_member's_sign": {"agree": 4}, "on_each_pair's_order": {"agree": 9}}, "DD-r²SCAN against HSE06": {"on_each_member's_sign": {"agree": 5, "disagree": 0}, "on_each_pair's_order": {"agree": 10, "disagree": 0}, "mean_difference": 0.336, "mean_absolute_difference_as_percent_of_the_mean_size": 9.7, "mean_absolute_difference_in_changes_between_members_as_percent_of_their_mean_size": 4.8}, "HISS against HSE06": {"on_each_member's_sign": {"agree": 5, "disagree": 0}, "on_each_pair's_order": {"agree": 10, "disagree": 0}, "mean_difference": 0.548, "mean_absolute_difference_as_percent_of_the_mean_size": 15.9, "mean_absolute_difference_in_changes_between_members_as_percent_of_their_mean_size": 11.4}, "r²SCAN against HSE06": {"on_each_member's_sign": {"agree": 4}, "on_each_pair's_order": {"agree": 9}, "mean_difference": -0.714, "mean_absolute_difference_as_percent_of_the_mean_size": 20.7, "mean_absolute_difference_in_changes_between_members_as_percent_of_their_mean_size": 6.5}}}, {"quantity": "the mean of the two charges' relaxation energies, in eV", "methods_and_checks": ["DFT, in supercells of 120 to 224 sites, with the screened hybrid HSE06, r²SCAN with 1/ε∞ of exact exchange (DD-r²SCAN), the middle-range hybrid HISS and plain r²SCAN. Each has its own band edges and its own curves, along the line between the two charges' minima. A small v is a vacancy. These missed their lab check: 20 in HSE06, mostly in GaN, were too large by 0.17 eV on average (53% of their mean), as an offset and not a factor, though changes within a host were good to 28%."], "members": [{"member": "(+2/+1)", "note": "Its own record has further notes. HSE06's, DD-r²SCAN's and r²SCAN's rest on an extended curve.", "HSE06": 1.24, "DD-r²SCAN": 1.28, "HISS": 1.38}, {"member": "(+1/0)", "DD-r²SCAN": 1.03, "HISS": 1.1, "r²SCAN": 0.9}, {"member": "(0/-1)", "HSE06": 0.97, "DD-r²SCAN": 1.01, "HISS": 1.06, "r²SCAN": 0.88}, {"member": "(-1/-2)", "note": "HSE06's, DD-r²SCAN's, HISS's and r²SCAN's rest on an extended curve.", "HSE06": 1.3, "DD-r²SCAN": 1.38, "r²SCAN": 1.18}, {"member": "(-2/-3)", "note": "HSE06's, DD-r²SCAN's, HISS's and r²SCAN's rest on an extended curve.", "HSE06": 1.15, "DD-r²SCAN": 1.19, "HISS": 1.21, "r²SCAN": 1.07}]}, {"quantity": "the classical barrier to capturing an electron, in eV, where the level is in the gap and the curves give one under 2.5", "methods_and_checks": ["DFT, in supercells of 120 to 224 sites, with the screened hybrid HSE06, r²SCAN with 1/ε∞ of exact exchange (DD-r²SCAN), the middle-range hybrid HISS and plain r²SCAN. Each has its own band edges and its own curves, along the line between the two charges' minima. A small v is a vacancy. These missed their lab check: half of 16 in HSE06 were 0.12 to 2.3 eV where the measured activation energy is under 0.09, so a high one doesn't show that the real capture is slow."], "members": [{"member": "(+2/+1)", "note": "Its own record has further notes. HSE06's rests on an extended curve."}, {"member": "(+1/0)", "note": "HSE06's, DD-r²SCAN's, HISS's and r²SCAN's rest on an extended curve."}, {"member": "(0/-1)", "r²SCAN": 0.09}, {"member": "(-1/-2)", "note": "HSE06's, DD-r²SCAN's, HISS's and r²SCAN's rest on an extended curve.", "HSE06": 0.08, "DD-r²SCAN": 0.02, "HISS": 0.05}, {"member": "(-2/-3)", "note": "HSE06's, DD-r²SCAN's and HISS's rest on an extended curve.", "HSE06": 0.05, "DD-r²SCAN": 0.01, "HISS": 0.06}]}, {"quantity": "the classical barrier to capturing a hole, in eV, where the level is in the gap and the curves give one under 2.5", "methods_and_checks": ["DFT, in supercells of 120 to 224 sites, with the screened hybrid HSE06, r²SCAN with 1/ε∞ of exact exchange (DD-r²SCAN), the middle-range hybrid HISS and plain r²SCAN. Each has its own band edges and its own curves, along the line between the two charges' minima. A small v is a vacancy. These missed their lab check: half of 16 in HSE06 were 0.12 to 2.3 eV where the measured activation energy is under 0.09, so a high one doesn't show that the real capture is slow."], "members": [{"member": "(+2/+1)", "note": "Its own record has further notes. DD-r²SCAN's rests on an extended curve.", "DD-r²SCAN": 0.03, "HISS": 0.04}, {"member": "(+1/0)"}, {"member": "(0/-1)", "note": "HSE06's, DD-r²SCAN's and r²SCAN's rest on an extended curve."}, {"member": "(-1/-2)", "note": "HSE06's is over 2.5."}, {"member": "(-2/-3)", "note": "HSE06's is over 2.5."}]}]}